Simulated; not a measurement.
{"formula": "AgInMoO5", "space_group": "C2/c", "property": "phonon spectrum", "method": {"name": "harmonic phonons by finite displacements in r²SCAN", "program": "Our DFT code for the forces and phonopy 4.13 for the interpolation, with our own scripts for the force constants and sums", "known_error": "In our tests of r²SCAN, 11 of 136 crystals with a measured structure had an imaginary mode, and in 7 crystals whose lowest mode was at 20i to 73i cm⁻¹, VASP's lay within 9 cm⁻¹ of it."}, "notes": ["The force constants are from frozen waves at 6 distinct wavevectors, on a superlattice that is at least 11 Å across.", "The LO–TO splitting is from Born charges and ε∞ found by perturbation theory in our DFT code with r²SCAN.", "The zone's boundary is listed only where a wave doubles the cell.", "The dispersion's lines are in the reciprocal axes of the conventional cell, and run from Γ up to the wave that doubles the primitive cell. A point with * is interpolated, which is least sure for the lowest branches, and can make a real mode imaginary. At ζ = 0 the longitudinal modes have their shift for that direction.", "A negative frequency is an imaginary one.", "Wavevectors q are in the reciprocal axes of the conventional cell. After ≡ comes the shortest equivalent one.", "The remaining notes are on the crystal's structure and ground state.", "r²SCAN puts Cu's and Ag's filled d levels too high, so such a compound's gap is typically 0.8 to 1.5 eV too narrow, and can close."], "caution": "Some of these results are doubtful; see the notes after them.", "values": {"has_imaginary_modes": true, "most_imaginary_frequency_cm-1": -89, "most_imaginary_at": "Γ", "highest_frequency_cm-1": 916, "optical_frequencies_at_gamma_cm-1": [-89, -77, 41, 45, 56, 67, 71, 84, 87, 115, 118, 120, 122, 128, 153, 154, 173, 174, 185, 191, 198, 216, 248, 298, 312, 313, 327, 327, 329, 332, 333, 342, 348, 445, 468, 636, 707, 800, 803, 812, 813, 817, 869, 911, 914], "frequencies_at_zone_boundary_cm-1": {"q = (1/2, 1/2, 1/2)": [-87, -52, 34, 41, 48, 53, 53, 75, 81, 85, 97, 99, 110, 110, 120, 133, 139, 147, 165, 171, 186, 188, 197, 207, 212, 221, 293, 301, 312, 317, 318, 338, 341, 343, 350, 356, 446, 458, 674, 692, 800, 812, 823, 823, 840, 900, 909, 912], "q = (0, 0, 1/2)": [-81, -81, 39, 39, 42, 42, 54, 54, 72, 72, 96, 96, 105, 105, 129, 129, 151, 151, 165, 165, 193, 193, 202, 202, 209, 209, 307, 307, 319, 319, 331, 331, 341, 341, 347, 347, 451, 451, 688, 688, 801, 801, 813, 813, 879, 879, 912, 912], "q = (1, 0, 0) ≡ (0, 1, 0)": [-75, -52, 32, 43, 48, 60, 61, 64, 84, 95, 101, 105, 105, 118, 126, 139, 141, 147, 152, 153, 164, 180, 199, 211, 224, 251, 277, 295, 302, 318, 321, 334, 335, 338, 363, 372, 436, 474, 640, 707, 799, 808, 839, 840, 855, 886, 908, 908], "q = (1/2, 1/2, 0)": [-72, -63, 32, 41, 42, 48, 53, 61, 79, 95, 96, 104, 106, 115, 117, 127, 127, 134, 150, 157, 184, 203, 206, 206, 223, 253, 290, 290, 311, 313, 321, 331, 339, 347, 352, 359, 441, 475, 648, 707, 800, 815, 820, 830, 836, 899, 911, 912], "q = (1, 0, 1/2) ≡ (0, 1, 1/2)": [-49, -49, 44, 44, 60, 60, 64, 64, 88, 88, 99, 99, 113, 113, 132, 132, 147, 147, 162, 162, 177, 177, 210, 210, 219, 219, 287, 287, 312, 312, 333, 333, 339, 339, 361, 361, 445, 445, 675, 675, 802, 802, 841, 841, 871, 871, 907, 907]}, "dispersion_cm-1": {"(ζ, 0, 0)": {"ζ = 0": [-89, -75, 0, 0, 0, 45, 48, 56, 67, 71, 84, 87, 115, 118, 120, 122, 129, 154, 162, 174, 185, 191, 198, 202, 248, 254, 298, 313, 316, 327, 329, 332, 332, 333, 342, 348, 445, 468, 636, 707, 800, 803, 813, 815, 869, 888, 911, 914], "ζ = 1/2*": [-70, -58, 33, 44, 46, 47, 55, 61, 75, 87, 97, 102, 113, 114, 114, 119, 123, 148, 150, 163, 182, 199, 205, 210, 225, 249, 288, 294, 314, 317, 322, 328, 337, 343, 355, 358, 442, 467, 649, 707, 804, 805, 818, 829, 862, 884, 910, 910], "ζ = 1": [-75, -52, 32, 43, 48, 60, 61, 64, 84, 95, 101, 105, 105, 118, 126, 139, 141, 147, 152, 153, 164, 180, 199, 211, 224, 251, 277, 295, 302, 318, 321, 334, 335, 338, 363, 372, 436, 474, 640, 707, 799, 808, 839, 840, 855, 886, 908, 908]}, "(0, ζ, 0)": {"ζ = 0": [-89, -77, 0, 0, 0, 41, 45, 56, 67, 71, 84, 87, 115, 118, 120, 123, 128, 153, 171, 173, 174, 185, 198, 206, 216, 250, 298, 312, 319, 327, 327, 330, 332, 333, 342, 360, 445, 491, 636, 707, 800, 803, 812, 817, 869, 892, 913, 914], "ζ = 1/2*": [-84, -63, 24, 30, 42, 52, 60, 62, 73, 85, 93, 96, 106, 114, 115, 122, 131, 149, 164, 166, 178, 179, 203, 214, 219, 251, 292, 300, 307, 316, 325, 326, 337, 339, 356, 363, 441, 484, 638, 707, 798, 810, 818, 829, 863, 888, 909, 915], "ζ = 1": [-75, -52, 32, 43, 48, 60, 61, 64, 84, 95, 101, 105, 105, 118, 126, 139, 141, 147, 152, 153, 164, 180, 199, 211, 224, 251, 277, 295, 302, 318, 321, 334, 335, 338, 363, 372, 436, 474, 640, 707, 799, 808, 839, 840, 855, 886, 908, 908]}, "(0, 0, ζ)": {"ζ = 0": [-89, -76, 0, 0, 0, 42, 45, 56, 70, 71, 84, 87, 118, 120, 122, 123, 128, 154, 168, 174, 185, 188, 191, 198, 217, 248, 298, 313, 321, 327, 329, 329, 332, 333, 342, 348, 445, 468, 636, 729, 800, 803, 812, 813, 869, 887, 911, 914], "ζ = 1/4*": [-87, -76, 22, 27, 42, 44, 45, 57, 74, 75, 81, 91, 110, 113, 122, 128, 147, 153, 165, 169, 172, 193, 199, 204, 214, 232, 302, 310, 317, 325, 329, 330, 335, 339, 346, 346, 446, 461, 652, 718, 800, 803, 812, 814, 871, 885, 912, 913], "ζ = 1/2": [-81, -81, 39, 39, 42, 42, 54, 54, 72, 72, 96, 96, 105, 105, 129, 129, 151, 151, 165, 165, 193, 193, 202, 202, 209, 209, 307, 307, 319, 319, 331, 331, 341, 341, 347, 347, 451, 451, 688, 688, 801, 801, 813, 813, 879, 879, 912, 912]}}, "density_of_states": {"bin_width_cm-1": 50, "percent_of_modes": [7, 13, 13, 10, 7, 3, 14, 3, 2, 2, 0, 0, 1, 2, 1, 1, 8, 4, 4], "percent_imaginary": 4.2}, "mean_frequency_cm-1": null, "zero_point_energy_meV_per_atom": null, "vibrational_entropy_J_per_K_mol_atoms": null, "isochoric_heat_capacity_J_per_K_mol_atoms": null}, "structure": {"cell": {"a": 7.357, "b": 9.338, "c": 7.461, "beta": 111.31}, "sites": [["Ag", "4e", 0, 0.3188, 0.25], ["In", "4a", 0, 0, 0], ["Mo", "4e", 0, 0.665, 0.25], ["O", "4e", 0, 0.0813, 0.25], ["O", "8f", 0.1025, 0.2207, 0.6234], ["O", "8f", 0.1816, 0.4436, 0.9167]], "relaxed_in": "r²SCAN", "starting_structure": "a calculated one from the Alexandria database"}, "ground_state": {"method": "r²SCAN", "program": "our DFT code", "energy_above_hull_meV_per_atom": 79, "magnetic_order": "none"}, "notes_on_the_results": {"notes": ["There are imaginary modes at 6 of the 6 wavevectors that were calculated. The lowest calculated mode is 89i cm⁻¹ at Γ. It has 76% of its kinetic energy on O, 13% on Ag and 11% on Mo. O moves furthest. So the crystal would distort at 0 K, unless zero-point motion prevents it. Heat can make such a structure stable, which harmonic phonons can't show.", "The optical frequencies at Γ are without the shift of the longitudinal modes, which takes none above the highest.", "The sums over the modes don't count as values, since they need every mode to be real. With every imaginary mode, which is 4.2% of all, taken as a real one of the same size, the sums over the zone give a mean frequency of 322 cm⁻¹, a zero-point energy of 59.9 meV per atom, and at 298 K an entropy of 27.5 and a heat capacity of 19.7 J/(K·mol of atoms). The lowest gap in the spectrum runs from 254 to 277 cm⁻¹.", "The remaining notes are on the crystal's structure and ground state.", "The crystal's relaxation moved far from the starting structure."]}, "run_times": {"this_property": ["Our DFT code, r²SCAN single point (16 atoms, 128 k-points): 14 s on 4 vCPUs (AMD EPYC).", "Our DFT code, r²SCAN single point, 122 runs: from 8 s (16 atoms, 128 k-points) to 41 s (32 atoms, 64 k-points) on 16 vCPUs, summing to 52 min.", "Our DFT code, r²SCAN DFPT permittivity and Born charges with their ground state (16 atoms, 84 k-points, further k-points of its own for the field's response): 34 s on 16 vCPUs (AMD EPYC).", "phonopy, phonon spectrum and thermal properties from given force constants (16 atoms): 13 s on 4 vCPUs (Intel Xeon).", "phonopy, phonon density of states from given force constants (16 atoms): 6 s on 4 vCPUs (Intel Xeon).", "phonopy, phonon dispersion from given force constants (16 atoms): 2 s on 4 vCPUs (Intel Xeon).", "Together these used 14 vCPU-hours."]}}